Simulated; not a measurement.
{"formula": "V6Ga2P", "space_group": "P-62m", "property": "electric field gradients and quadrupole couplings", "method": {"name": "r²SCAN", "program": "dft", "known_error": "In our tests on 74 crystals, none a known magnet or with a U, 83 quadrupole couplings lay typically 10% from the measured ones, but small ones can be far off, and in four salts with nearly degenerate d orbitals Fe's Mössbauer splittings were mostly 1.6 to 3 times too large."}, "notes": ["The gradients are for atoms at rest. Vzz is the tensor's principal value of largest size. A coupling is the size of eQVzz/h, for the isotope's tabulated quadrupole moment Q (Stone, IAEA, INDC(NDS)-0833, 2021). A site's number counts its element's sites in the structure's order.", "The remaining notes are on the crystal's structure and ground state.", "r²SCAN can give a metal moments that are too large, or that the real one lacks, and can choose the wrong order."], "caution": "Some of these results are doubtful; see the notes after them.", "values": {"sites": {"V1": {"Vzz_1e21_V_per_m2": -2.89, "asymmetry": 0.34, "isotope": "51V", "quadrupole_coupling_size_MHz": 3.63, "highest_NQR_line_MHz": 0.768}, "V2": {"Vzz_1e21_V_per_m2": -2.75, "asymmetry": 0.77, "isotope": "51V", "quadrupole_coupling_size_MHz": 3.45, "highest_NQR_line_MHz": 0.694}, "Ga": {"Vzz_1e21_V_per_m2": 9.3, "asymmetry": 0.02, "Vzz_axis": "along c", "isotope": "69Ga", "quadrupole_coupling_size_MHz": 38.5, "highest_NQR_line_MHz": 19.2}, "P": {"Vzz_1e21_V_per_m2": -0.89, "asymmetry": 0.17}}}, "structure": {"cell": {"a": 6.772, "c": 3.128}, "sites": [["V", "3f", 0.2543, 0, 0], ["V", "3g", 0.6324, 0, 0.5], ["Ga", "2c", "1/3", "2/3", 0], ["P", "1b", 0, 0, 0.5]], "relaxed_in": "r²SCAN", "starting_structure": "a guess, made by putting other elements into another crystal's structure, and relaxing or resizing it with learned potentials"}, "ground_state": {"method": "r²SCAN", "program": "dft", "energy_above_hull_meV_per_atom": 15, "magnetic_order": "antiferromagnetic"}, "notes_on_the_results": {"notes": ["By Löwdin's projections, Ga's p orbital along the axis of Vzz holds 0.78 electrons, and the two across it 0.99 each on average. These counts move charge from anions to cations, so they compare only between sites with like neighbours, and to about 0.03 electron. In our tests such counts followed large changes of a gradient, but not always those of about 10%.", "At V1, V2 and P, a coarser mesh of k-points may change the gradient by up to a quarter, or by 0.04 × 10²¹ V/m² where it is small.", "The gradients are those of the magnetic state, whose order, uneven filling of the orbitals or slight distortion can give a site a gradient or an asymmetry that the structure's symmetry forbids. Where it makes a site's atoms differ, the largest is given. Vzz runs from −2.89 to −2.14 at V1 and from −2.75 to −2.39 at V2. An NQR line leaves out the hyperfine field of that order, which would split it.", "The remaining notes are on the crystal's structure and ground state.", "In its magnetic order, a distortion strains the crystal by up to 0.3% and shifts atoms by up to 0.02 Å, which is averaged out in the structure that is given."]}, "run_times": {"this_property": ["r²SCAN single point with electric field gradients, 2 runs (18 atoms, spin-polarised): 1.7 min (330 k-points) and 3.5 min (728 k-points) on 16 vCPUs (AMD EPYC).", "r²SCAN single point (18 atoms, 512 k-points, spin-polarised): 2.9 min on 16 vCPUs (AMD EPYC).", "Together these used 2.1 vCPU-hours."]}}